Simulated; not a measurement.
{"formula": "Ba4La3F17", "space_group": "P1", "property": "point defect", "of": {"defect": "O on F's site", "site": ["F", "1a", 0.0648, 0.2899, 0.9604]}, "method": {"name": "r²SCAN supercell at one k-point, searched from several starting structures in PBEsol, relaxed in VASP, given its energies by single points in our DFT code, corrected for its size, and set against HSE06's band edges", "program": "VASP 6.6.1 for the supercells' structures, with our DFT code for their energies, our DFT code for the band edges and the permittivity, and pydefect 0.10.1 for the correction", "known_error": "Twenty-four acceptors' levels were 0.26 eV from measured ones on average, and mostly too deep; formation energies were 0.5 eV off for Schottky and Frenkel pairs, nearly all in halides, and a like calculation of neutral oxygen vacancies was 0.8 eV off. All those tests but the oxygen vacancies' had VASP's energies for the supercells, and not our DFT code's. The cells weren't relaxed again in our DFT code, which would usually change the energies only slightly. A capture's relaxation and emission peak are more sensitive to that."}, "notes": ["Charges from +1 to −1 were calculated, in a supercell of 48 atoms whose images lie 9.6 Å apart. There, at one mean-value k-point, away from Γ, VASP relaxed eleven defect structures with PBEsol, and then, with r²SCAN, the best at each charge that the defect held. A relaxation stops, often at its first step in the second functional, once it is predicted to gain under 4 meV more in the first or 8 meV in the second, and that gain is counted. One that runs out of steps may have up to 50 meV left. The size correction (after Kumagai and Oba) uses a static permittivity of 13.8 to 17.8 by axis. Of three sites it is on the one that is lowest at a charge of −1, by 0.11 and 0.60 eV in PBEsol. Its other charges were started only there, and on another site its levels may differ. Of the 34 sites that F has, only three were calculated.", "The remaining notes are on the crystal's structure and ground state.", "The gap of a halide in r²SCAN is typically 25 to 35% too narrow, by our tests."], "caution": "Some of these results are doubtful; see the notes after them.", "structure": {"cell": {"a": 9.575, "b": 9.58, "c": 9.618, "alpha": 73.19, "beta": 72.69, "gamma": 72.92}, "sites": [["Ba", "1a", 0, 0, 0], ["Ba", "1a", 0.0385, 0.6337, 0.7905], ["Ba", "1a", 0.4296, 0.8388, 0.6953], ["Ba", "1a", 0.4717, 0.473, 0.4725], ["Ba", "1a", 0.6248, 0.7884, 0.0478], ["Ba", "1a", 0.6755, 0.4254, 0.8497], ["Ba", "1a", 0.7802, 0.0441, 0.6344], ["Ba", "1a", 0.8422, 0.6804, 0.425], ["La", "1a", 0.1157, 0.2763, 0.5822], ["La", "1a", 0.1969, 0.8938, 0.3498], ["La", "1a", 0.2624, 0.5638, 0.1227], ["La", "1a", 0.3387, 0.2129, 0.9074], ["La", "1a", 0.5791, 0.1249, 0.2713], ["La", "1a", 0.9097, 0.3534, 0.1942], ["F", "1a", 0.0092, 0.5758, 0.116], ["F", "1a", 0.0648, 0.2899, 0.9604], ["F", "1a", 0.0849, 0.7787, 0.2252], ["F", "1a", 0.1178, 0.0472, 0.5296], ["F", "1a", 0.1815, 0.4914, 0.3946], ["F", "1a", 0.1888, 0.762, 0.9057], ["F", "1a", 0.2053, 0.3045, 0.1642], ["F", "1a", 0.2261, 0.0891, 0.7778], ["F", "1a", 0.2441, 0.3903, 0.6911], ["F", "1a", 0.2735, 0.992, 0.0828], ["F", "1a", 0.2805, 0.7198, 0.5664], ["F", "1a", 0.3502, 0.4618, 0.9009], ["F", "1a", 0.3792, 0.6889, 0.2481], ["F", "1a", 0.3842, 0.199, 0.4781], ["F", "1a", 0.4348, 0.9413, 0.3254], ["F", "1a", 0.4749, 0.6575, 0.9536], ["F", "1a", 0.4844, 0.3915, 0.19], ["F", "1a", 0.518, -0.0018, 0.8255], ["F", "1a", 0.541, 0.149, 0.03], ["F", "1a", 0.5613, 0.2816, 0.7122], ["F", "1a", 0.5984, 0.5975, 0.5995], ["F", "1a", 0.6526, 0.9442, 0.4826], ["F", "1a", 0.6977, 0.2483, 0.3842], ["F", "1a", 0.7101, 0.566, 0.2821], ["F", "1a", 0.7242, 0.748, 0.7438], ["F", "1a", 0.7579, 0.9072, 0.1907], ["F", "1a", 0.7814, 0.2275, 0.0888], ["F", "1a", 0.8076, 0.5287, 0.9924], ["F", "1a", 0.8703, 0.8792, 0.8751], ["F", "1a", 0.8996, 0.1917, 0.7596], ["F", "1a", 0.9351, 0.4864, 0.6631], ["F", "1a", 0.9318, 0.3595, 0.4335], ["F", "1a", 0.9867, 0.0822, 0.2741], ["F", "1a", 0.9857, 0.8138, 0.5294]], "relaxed_in": "r²SCAN", "starting_structure": "a guess, made by putting other elements into another crystal's structure, and relaxing or resizing it with learned potentials"}, "values": {"host_band_gap_eV": 8.28, "stable_charges": [1, 0, -1], "transition_levels": [{"charges": "+1/0", "above_valence_band_eV": 1.57, "below_conduction_band_eV": 6.7}, {"charges": "0/-1", "above_valence_band_eV": 3.03, "below_conduction_band_eV": 5.25}], "formation_energy_with_fermi_level_at_valence_band_top_eV": {"+1": null, "0": 1.76, "-1": 4.79}, "formation_energy_with_fermi_level_in_mid_gap_eV": 0.65, "growth_for_these_energies": {"favours_the_defect": "most", "chemical_potentials_from_elements_at_0_K_eV": {"O": -1.1, "F": -3.39}, "in_equilibrium_with": ["O₂ gas at 1000 K and 1 bar", "solid BaF₂ from the Materials Project", "solid LaOF from the Materials Project"]}, "unpaired_electrons": {"+1": null, "0": 1, "-1": 0}, "capture_of_a_carrier": {"charge_before": 0, "captures": "electron", "zero_phonon_line_eV": 5.25, "relaxation_energy_eV": null, "mean_phonon_energy_meV": null, "huang_rhys_factor": null, "classical_barrier_to_nonradiative_capture_eV": null, "emission_peak_if_radiative_eV": null, "emission_width_at_300_K_eV": null}}, "ground_state": {"method": "r²SCAN", "program": "our DFT code", "energy_above_hull_meV_per_atom": 0, "magnetic_order": "none"}, "notes_on_the_results": {"notes": ["Aligned by the mean electrostatic potential, HSE06's valence-band top lies 1.00 eV below r²SCAN's, and its conduction-band bottom 0.62 eV above r²SCAN's, whose gap is 6.66 eV with the supercell's settings. Unless it is said below, a deep level stays put while those edges move, so its depth changes by that edge's shift.", "The formation energies and levels are from single points in our DFT code with r²SCAN, at the same k-point, on the structures that VASP relaxed: the perfect cell's and the defect's at charges of +1, 0 and −1. The elements' energies are our DFT code's too, as the chemical potentials are. The structures, the spins, the orbitals that decide which states count and the relaxation that follows a capture are VASP's. So are r²SCAN's own gap and band edges above, and the energy by which the perfect crystal traps a carrier, which therefore compares only roughly with the energies here.", "At a charge of −1, it has 2 La at 2.24 Å, 5 F at 2.84 to 2.93 Å and 1 Ba at 2.91 Å, where F had 2 La at 2.44 Å, 5 F at 2.73 to 2.84 Å and 1 Ba at 2.92 Å. At a charge of 0, with one unpaired electron and 88% of the atoms' spin on one O, it has 5 F at 2.41 to 2.91 Å, 2 La at 2.44 Å and 1 Ba at 3.11 Å, where F had 2 La at 2.44 Å, 5 F at 2.73 to 2.84 Å and 1 Ba at 2.92 Å. At a charge of +1, it has 3 F at 1.52 to 3.02 Å and 2 La at 2.48 Å, where F had 2 La at 2.44 Å, 5 F at 2.73 to 2.84 Å and 1 Ba at 2.92 Å (of which 1 Ba is now 3.28 Å away and 2 F are now 3.09 to 3.14 Å away), and lies 0.7 Å off the site.", "At a charge of 0 the defect can capture an electron from the conduction-band bottom, which frees 5.25 eV. The energy that the atoms then give to phonons is too sensitive to the small forces that were left on the initial structure, so it isn't given, and nor is what follows from it. Any error in HSE06's gap passes into these energies.", "Much of the conduction-band bottom lies on La, whose 4f levels r²SCAN misplaces, so the defect's levels are less sure than usual.", "F₂ and O₂ are taken as no richer than at 1000 K and 1 bar, and all else is at 0 K. With the Fermi level less than 3.49 eV below the conduction-band bottom its energy is below zero, so it would form until it had pushed the Fermi level back.", "By this method, the last hole at a charge of +1 is bound hardly more deeply, if at all, than one that traps itself in the perfect crystal, which gains 1.97 eV with its self-interaction avoided. So it may belong or pass to the host, and that charge may not be stable. Only the nearest neighbours are listed, so longer bonds may be left out. HSE06 often makes so wide a gap too narrow, by a few tenths of an eV or, in the widest, by over 2 eV, so levels may lie further from one edge or both than is given, and one just inside the true gap may be missed. The edges' error also passes into the formation energies of charged states, and of those with a shallow or localised carrier.", "With two or more holes, this defect may have a lower structure than the search found, since the atoms around it can then bond or move in more ways than were tried. So the values that this is likeliest to change aren't given, and the others are for the structures that were found."]}, "run_times": {"this_property": ["Our DFT code, r²SCAN single point (48 atoms, 12 k-points): 8 s on 16 vCPUs (AMD EPYC).", "Our DFT code, HSE06 single point with band energies (48 atoms, 8 k-points, bands at 1 k-point): 7.0 min on 32 vCPUs (Intel Xeon).", "Our DFT code, r²SCAN single point with band energies (48 atoms, 3×3×3 k-mesh, bands at 4 k-points): 21 s on 16 vCPUs (Intel Xeon).", "Our DFT code, r²SCAN DFPT Γ-point phonons, permittivity and Born charges with their ground state (48 atoms, 12 k-points, further k-points of its own for the field's response): 6.0 min on 16 vCPUs (Intel Xeon).", "pydefect, finite-size charge corrections, 12 runs: 2 to 3 s each on 4 vCPUs (AMD EPYC), summing to 26 s.", "Our DFT code, r²SCAN single point, 4 runs (48 atoms, 1 k-point): from 24 s to 1.8 min (spin-polarised) on 4 vCPUs (Intel Xeon), summing to 3.3 min.", "Its runs, timed or not, include those on the perfect crystal, and any on an element, but not those behind its hull of competing phases."]}}